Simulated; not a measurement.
{"material": "amorphous Ti₀.₇Ba₀.₃O₁.₇ on 4H-SiC", "family": "amorphous insulators on GaN and silicon carbide", "design": {"channel": "4H-SiC", "host": "Ti", "guest": "Ba", "share": 0.3, "nitrogen": 0}, "what": "band alignment of amorphous Ti₀.₇Ba₀.₃O₁.₇ on 4H-SiC(0001)", "method": "The line-up is the mean of 10 stacks in r²SCAN, and the insulator's edges are the median of 6 vibrating cells in dielectric-dependent PBE0. All were quenched with the learned potential PET-MAD. The channel's edges are HSE06's, with spin–orbit coupling. The code is our DFT code, but for the channel's lattice and spin–orbit shift and the permittivity, which are VASP's. The interfaces are abrupt, with no interlayer. A stack has a gap if r²SCAN gives it over 0.3 eV at its one k-point. The others are averaged in, and the barriers are unsound if they are the majority. VASP is version 6.6.1, in our patched build r9 for the channel, and our patched build r10 for the permittivity. Stacks and cells of the glass are tested by their structures, with limits of our own, and those that fail are left out of the means. A stack fails if no chain of bonds leads through its insulator, if it holds a molecule of N₂, or if it partly crystallised. A cell of the glass fails for either of the last two reasons, and also counts as partly crystallised if neighbouring cations' bond-order vectors q₆ overlap by over 0.5 on average. One with a bond between two anions is also run in r²SCAN on 2×2×2 k-points, and fails unless it has a gap of at least 0.5 eV there. Any that fail several tests are counted under only one. The method's own check against measurements was made without these tests. In 5 of the 6 cells of the glass that count, the conduction edge passes over a different number of empty levels in the snapshot than at rest, so its shift with the vibrations is partly a change of level. PET-MAD gives forces in two ways, as the gradient of its energy and by a quicker direct prediction, which needn't agree with it. The glass alone was quenched with the gradient. The stacks, and the glasses in the method's own check against measurements, were quenched with the direct forces. On average, the middles of the stacks' films are 88% as dense as the glass. The optical permittivity is from r²SCAN in VASP.", "check_against_measurements": {"summary": "Barriers for holes were compared with 18 photoemission values from three groups, mostly of simple oxides on GaN. A change of insulator within one group's values was 0.63 eV off, against 1.03 eV for predicting no change, but among the metal oxides alone it was hardly better than predicting no change. Barriers for electrons failed the same check (1.6 eV off, no better than no change), and oxynitrides, the interface's own dipole and the other properties are unchecked.", "properties": {"barrier for holes": {"bar": "missed, with an error in a change of 0.63 eV, where 0.5 was allowed and predicting no change gives 1.03", "least_change_taken_as_resolved": "0.65 eV"}}, "failed": {"barrier for electrons": "an error in a change of 1.63 eV, against a bar of 0.50 and 1.60 for predicting no change"}}, "known_limit": "Against 12 measured cases on GaN and SiC, ten of this method's conduction edges were within about 0.8 eV, as often high as low. MgO's was about 3 eV too low, and that of an oxide of Al and Ti 1.5 eV too high. So a change in the barrier for electrons between insulators was no better than predicting none.", "caveats": ["By our own rule, a cell is partly crystallised if its cations' strongest Bragg peak is over half a perfect crystal's. Glassy ones have 0.15 to 0.4 of it, and some lie between.", "The hybrid's gaps of these glasses can miss those of real films by about 2 eV either way. Silica's is 9.9 eV against a measured 8.9 (Afanas'ev and Stesmans, 2000), and MgO's barriers on GaN are 2.3 eV for holes and 0.1 for electrons, against a measured 1.2 and 2.8 (Supardan and colleagues, 2019)."], "percent_of_stacks_with_a_gap": 100.0, "channel_gap_ev": 3.137, "values": {"electron_barrier_ev": 0.011, "hole_barrier_ev": 2.291, "insulator_gap_ev": 5.439, "density_g_cm3": 3.85, "optical_permittivity": 3.758}, "standard_errors_of_sampling": {"electron_barrier_ev": 0.103, "hole_barrier_ev": 0.098, "insulator_gap_ev": 0.114, "density_g_cm3": 0.055, "optical_permittivity": 0.05}, "tests_of_the_structures": {"stacks": {"calculated": 10, "passed": 10}, "cells_of_the_glass": {"calculated": 6, "passed": 6}}, "definitions": "The barrier for holes is the channel's valence edge less the insulator's, and that for electrons is the insulator's conduction edge less the channel's. By our own rule, the glass's valence edge passes over one filled level for every 20 anions, which in oxides usually puts it 0.2 to 0.7 eV under the highest, and with nitrogen can put it further. Its conduction edge passes over up to as many empty levels that are spread over fewer than ten atoms.", "run_times": ["r²SCAN and HSE06 on the channel's crystal in our DFT code (8 atoms): 8 s on 16 vCPUs (Intel Xeon).", "melt and quench of the insulator on the channel with PET-MAD, 10 runs (272 atoms): 665 to 1,252 s each on 16 vCPUs (AMD EPYC, Intel Xeon).", "r²SCAN relaxation of the stack in our DFT code, 10 runs (368 atoms): 292 to 510 s each on 16 vCPUs (Intel Xeon).", "melt, quench and vibrations of the glass with PET-MAD, on its energy's gradient, 6 runs (100 atoms): 2,060 to 2,357 s each on 4 vCPUs (Intel Xeon).", "r²SCAN relaxation of the glass in our DFT code, 6 runs (100 atoms): 282 to 665 s each on 16 vCPUs (AMD EPYC, Intel Xeon).", "levels of the glass in our DFT code, once with HSE06 and twice with dielectric-dependent PBE0, 6 runs (100 atoms): 303 to 788 s each on 16 vCPUs (AMD EPYC, Intel Xeon)."]}